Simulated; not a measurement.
{"formula": "CaCoB14", "space_group": "Imma", "property": "Bader charges", "method": {"name": "r²SCAN, with Bader's analysis of the density", "program": "our DFT code", "known_error": "In our tests on over 100 crystals, our DFT code's and VASP's mean charges of an element differed by 0.01 e in the median, and by about 0.3 e at most, in perchlorates, where our DFT code's match a calculation with all the electrons."}, "notes": ["Sites are numbered by element in the order of the structure's list, and are given only where an element's atoms differ by 0.05 e or more.", "A Bader charge is not an oxidation state: in a salt it's usually smaller, and in an alloy it also counts how the atoms share the space.", "Our own script averages the atoms' charges, and gives any maximum of the density on a bond between two like atoms of a non-metal or metalloid to those atoms.", "The remaining notes are on the crystal's structure and ground state.", "r²SCAN puts the magnetic metals Cr, Fe and Co too low in energy beside many of their compounds, so one that has been made can seem unstable, most of all where that element is among its competing phases.", "r²SCAN can choose the wrong magnetic order, or give one to a crystal that really has none."], "caution": "The crystal's structure or ground state is in some doubt; see the notes after the results.", "structure": {"cell": {"a": 5.864, "b": 10.468, "c": 8.271}, "sites": [["Ca", "4e", 0, 0.25, 0.6406], ["Co", "4c", 0.25, 0.25, 0.25], ["B", "8h", 0, 0.0888, 0.1675], ["B", "8h", 0, 0.142, 0.3711], ["B", "8h", 0, 0.1659, 0.9665], ["B", "16j", 0.1599, 0.0581, 0.8387], ["B", "16j", 0.249, 0.08, 0.0456]], "relaxed_in": "r²SCAN", "starting_structure": "a calculated one from the Alexandria database"}, "values": {"mean_charges_e": {"Ca": 1.44, "Co": 0.76, "B": -0.16}, "charges_of_unlike_sites_e": {"B1": -0.22, "B2": -0.3, "B3": -0.08, "B4": -0.17, "B5": -0.08}, "mean_basin_volumes_Å3": {"Ca": 11.4, "Co": 8.8, "B": 7.6}}, "ground_state": {"method": "r²SCAN", "program": "our DFT code", "energy_above_hull_meV_per_atom": 76, "magnetic_order": "antiferromagnetic"}, "notes_on_the_results": {"notes": ["The remaining notes are on the crystal's structure and ground state.", "Calculated moments can open a gap as narrow as this crystal's in one that is really a metal, as r²SCAN's do in TaSe₂, though a real gap may also be wider."]}, "run_times": {"this_property": ["Our DFT code, r²SCAN single point with Bader charges (64 atoms, 96 k-points, spin-polarised): 4.4 min on 16 vCPUs (Intel Xeon)."]}}